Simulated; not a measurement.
{"formula": "ZrSnS3", "space_group": "Pnma", "property": "relaxed structure and ground state", "method": {"name": "HSEsol", "program": "dft", "in_general": "The crystal is relaxed with density functional theory in a plane-wave PAW code, using HSEsol, a hybrid of PBEsol with a quarter of exact exchange at short range, with spin. DFT starts from a learned potential's guess (PET-MAD or PET-OMat) where that lies near the starting structure, and from the starting structure too where the guess goes far. A few collinear magnetic orders are tried wherever a moment survives, and the relaxation keeps the starting symmetry unless such an order lowers it. All this is at 0 K, for perfectly ordered crystals, without zero-point energy, spin–orbit coupling, a Hubbard U or long-range dispersion forces. Here r²SCAN relaxes each crystal first and searches its magnetic orders. HSEsol then relaxes it again on a coarser k-mesh, and its energy is corrected to the usual mesh by the change that r²SCAN shows between the two. In HSE06, where we tested it, that leaves an error of about 2 meV per atom in an insulator, and up to 20 in a metal. Where both functionals give a crystal no moments and a gap of over 0.15 eV, and r²SCAN shows that the coarser mesh displaces its structure, that is corrected in the same way.", "caveats": ["HSEsol keeps HSE06's screening length, which HSE06's authors chose partly by its agreement with 13 solids' measured band gaps, and this crystal may have been among them."]}, "values": {"volume_Å3_per_atom": 23.6, "density_g_per_cm3": 4.31, "formation_energy_eV_per_atom": -1.255, "band_gap_eV": 1.45, "least_direct_gap_eV": 1.45, "magnetic_order": "none"}, "structure": {"cell": {"a": 9.245, "b": 3.697, "c": 13.807}, "sites": [["Zr", "4c", 0.1611, 0.25, 0.0487], ["Sn", "4c", 0.0465, 0.25, 0.6696], ["S", "4c", 0.0118, 0.25, 0.8925], ["S", "4c", 0.1707, 0.25, 0.493], ["S", "4c", 0.2704, 0.25, 0.2156]], "relaxed_in": "HSEsol", "starting_structure": "a measured one from the Crystallography Open Database", "before_relaxation": {"space_group": "Pnma", "cell": {"a": 9.188, "b": 3.717, "c": 13.839}, "sites": [["Zr", "4c", 0.1638, 0.25, 0.0495], ["Sn", "4c", 0.0367, 0.25, 0.6715], ["S", "4c", 0.0123, 0.25, 0.8924], ["S", "4c", 0.1682, 0.25, 0.4918], ["S", "4c", 0.2742, 0.25, 0.2166]]}}, "measured": ["Measured at 295 K: a = 9.188 Å, b = 3.717 Å and c = 13.839 Å (Meetsma et al., Acta Crystallographica C, 1993; COD 2001131). The relaxed volume is 0.1% smaller. In the measured cell, the relaxed fractional coordinates put every atom within 0.10 Å of its measured place."], "notes_on_the_results": {"notes": ["Relaxed ZrSnS₃: space group Pnma, 20 atoms in the primitive cell, 23.60 Å³ per atom, 4.31 g/cm³", "Neighbours: Zr has 6 S at 2.52 to 2.58 Å [ZrS₆ octahedron, angles 86 to 94°]. Sn has 4 S (2 at 2.59, 1 at 2.70 and 1 at 3.09 Å) [SnS₄, all to one side, with angles of 80, 87, 91 and 161°; 2 more S at 3.53 Å]. S1 has 3 Zr (1 at 2.56 and 2 at 2.58 Å) and 1 Sn at 3.09 Å. S2 has 2 Zr at 2.53 Å and 1 Sn at 2.70 Å. S3 has 1 Zr at 2.52 Å and 2 Sn at 2.59 Å. The shortest Zr–Sn distance is 3.68 Å, Zr–Zr 3.70 Å and Sn–Sn 3.70 Å.", "The strongest bonds, judged by their lengths, form chains, and the shortest contact between those is Sn–S at 3.09 Å.", "DFT ends in this structure both from the starting structure and from a learned potential's guess. Those two relaxations were in r²SCAN, from whose result HSEsol went on.", "Formation energy: −1.255 eV per atom, from ω-Zr (space group P6/mmm; HSEsol puts this form 12 meV per atom lower than hcp Zr), grey Sn (space group Fd-3m) and orthorhombic S₈ (space group Fddd).", "Magnetism: no moments.", "r²SCAN had relaxed the crystal to 24.98 Å³ per atom.", "Band gap (HSEsol): 1.45 eV, direct, at a point near k = (0.2, 0, 0). The conduction bands are as low at Γ, to within 0.01 eV. On this structure r²SCAN's gap is 1.12 eV, and direct. Here k is in the reciprocal axes of the conventional cell."]}, "run_times": {"this_calculation": ["r²SCAN single point, 4 runs (20 atoms): from 12 s (12 k-points) to 26 s (96 k-points) on 4 vCPUs (AMD EPYC), summing to 86 s.", "r²SCAN relaxation, 2 runs (20 atoms): 10 s (20 k-points, 8 steps) and 10 s (72 k-points, 2 steps) on 16 vCPUs (AMD EPYC).", "r²SCAN relaxation, 2 runs (20 atoms, 16 k-points): 22 s (5 steps) and 32 s (6 steps) on 4 vCPUs (AMD EPYC).", "HSEsol relaxation (20 atoms, 12 k-points, 7 steps): 14 min on 16 vCPUs (Intel Xeon).", "r²SCAN single point with band energies (20 atoms, 20 k-points, bands at 93 k-points): 20 s on 16 vCPUs (AMD EPYC).", "r²SCAN single point with band energies (20 atoms, 20 k-points, bands at 14 k-points): 12 s on 4 vCPUs (AMD EPYC).", "HSEsol single point with band energies (20 atoms, 32 k-points, bands at 3 k-points): 80 s on 32 vCPUs (AMD EPYC).", "Together these used 4.8 vCPU-hours."]}}